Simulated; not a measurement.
{"formula": "KCdSbBr6", "space_group": "P312", "property": "refractive index and optical absorption", "method": {"name": "r²SCAN+rVV10 by independent particles, moved to HSE06's gap, without excitons, local fields, phonons or spin–orbit coupling", "program": "dft", "known_error": "In our tests on 54 crystals with direct gaps over 1.2 eV, it missed the refractive index measured below the gap by 3% on average, while Abbe numbers were about a quarter too high, and absorption near the edge was often only half the measured."}, "notes": ["If p, d or f levels of Sb form a band edge, spin–orbit coupling mixes them, which can shrink the spread between polarisations.", "The onsets share the error of HSE06's gap. In our tests on 31 oxides and halides of Zn, Cd, Ga, In, Ge, Sn or Sb, HSE06's gap was nearly always narrower than the measured one, by 0.55 eV on average.", "Coordinates of k are in the reciprocal axes of the conventional cell.", "The remaining notes are on the crystal's structure and ground state.", "The gap of a halide in r²SCAN+rVV10 is typically 25 to 35% too narrow, by our tests.", "With spin–orbit coupling a gap in r²SCAN+rVV10 is usually too narrow, so it needn't be nearer the real one than the gap without."], "caution": "Some of these results are doubtful; see the notes after them.", "values": {"refractive_index_at_long_wavelengths": 2.04, "electronic_permittivity": 4.17, "refractive_index_at_589_nm": 2.15, "refractive_index_at_589_nm_by_polarisation": {"across c": 2.16, "along c": 2.12}, "birefringence_at_long_wavelengths": 0.031, "birefringence_at_589_nm": 0.04, "abbe_number": 13, "onset_of_direct_absorption_at_1_per_μm_eV": 3.65, "onset_above_band_gap_eV": 0.0, "onset_of_direct_absorption_at_10_per_μm_eV": 3.8, "direct_absorption_at_589_nm_per_μm": 0, "efficiency_of_an_ideal_solar_cell_0.5_μm_thick_by_direct_absorption_percent": 0.7}, "structure": {"cell": {"a": 7.187, "c": 6.911}, "sites": [["K", "1a", 0, 0, 0], ["Cd", "1d", "1/3", "2/3", 0.5], ["Sb", "1f", "2/3", "1/3", 0.5], ["Br", "6l", 0.0044, 0.3712, 0.2656]], "relaxed_in": "r²SCAN+rVV10", "starting_structure": "a calculated one from the Alexandria database"}, "ground_state": {"method": "r²SCAN+rVV10", "program": "dft", "energy_above_hull_meV_per_atom": 33, "magnetic_order": "none"}, "notes_on_the_results": {"notes": ["Every transition is moved up by 0.50 eV, which makes the least direct gap 3.65 eV, as in HSE06. That is also its band gap.", "The transition across r²SCAN+rVV10's least direct gap, at a point near k = (0.67, −0.33, 0.22), is allowed: its Kane energy 2|p|²/m is 1.17 eV, as a mean over polarisations (1.8 across c and 0.00 along c).", "Some polarisation reaches 1 per μm at 3.65 eV, and at 3.73 eV all of them do, a spread of 0.09 eV. By axis, it is first reached at 3.65 eV across c and 3.73 eV along c.", "Up to 11 eV, the mean ε₂, smoothed by 0.1 eV, has peaks of 7.4 at 4.2 eV, 8.0 at 5.6 eV and 4.2 at 8.6 eV.", "Spin–orbit coupling, which is left out, narrows the least direct gap by 0.30 eV, and may move the onsets by as much."]}, "run_times": {"this_property": ["HSE06 single point with band energies (9 atoms, 3×3×3 k-mesh, bands at 4 k-points): 24 s on 16 vCPUs (Intel Xeon).", "r²SCAN+rVV10 single point with independent-particle optics (9 atoms, 4×4×4 k-mesh, 97 bands, k·p interpolation between the k-points): 38 s on 4 vCPUs (Intel Xeon).", "r²SCAN+rVV10 single point with independent-particle optics (9 atoms, 4×4×4 k-mesh, 1 k-point for the optics, 22 empty bands): 26 s on 4 vCPUs (Intel Xeon).", "Together these used 11 vCPU-minutes."]}}